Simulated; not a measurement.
{"formula": "Ag4ZnIn7", "space_group": "P-3m1", "property": "optical response and colour of a metal", "method": {"name": "r²SCAN", "program": "dft", "known_error": "In our tests on 21 metals, its reflectance near 633 nm missed the measured one by 4 percentage points in the median, but by 19 to 28 in copper, TiN and AuAl₂, and in an earlier test by 38 in VN."}, "notes": ["The spectrum is that of independent particles, without local fields or spin–orbit coupling. The free electrons' damping isn't calculated, but taken as 0.1 eV. The transitions between bands are smeared by 0.1 eV, and their lifetimes, which would smooth peaks and dips, are left out.", "A reflectance is a flat surface's at normal incidence, and the colour is that of its mirror reflection in daylight. They and ε are means over polarisations. The film is free-standing and has that mean ε, and the sunlight is AM1.5G. The sphere is far smaller than the wavelength, and a value for a range is a mean over photon energy.", "r²SCAN puts the filled d bands of Ag too high, so any transitions from them begin too low, in a true metal by some tenths of an eV.", "The lowest plasmon is taken as the first energy at which ε₁ rises through zero with an ε₂ under 2, or under 5 if that zero is sharp. The strongest peak of energy loss can lie far higher. Over 8 eV ε₁ often grazes zero, so the plasmon can be many eV wide, and another zero could have counted. Its energy hasn't been tested against measurement."], "structure": {"cell": {"a": 3.321, "c": 27.072}, "sites": [["Ag", "2d", "1/3", "2/3", 0.161], ["Ag", "2d", "1/3", "2/3", 0.4177], ["Zn", "1a", 0, 0, 0], ["In", "1b", 0, 0, 0.5], ["In", "2c", 0, 0, 0.2422], ["In", "2d", "1/3", "2/3", 0.6638], ["In", "2d", "1/3", "2/3", 0.9206]], "relaxed_in": "r²SCAN", "starting_structure": "a guess, made by putting other elements into a known structure and scaling its cell"}, "values": {"unscreened_plasma_energy_of_free_electrons_eV": 7.33, "least_unscreened_plasma_energy_over_polarisations_eV": 5.83, "polarisation_of_plasmon_and_onset": "across c", "lowest_plasmon_eV": 10.32, "interband_onset_eV": null, "reflectance_percent": {"450 nm": 83, "550 nm": 83, "633 nm": 82, "650 nm": 82}, "permittivity_at_633_nm": {"ε1": -28, "ε2": 22}, "interband_ε2": {"0.5 eV": 136, "0.75 eV": 69, "1 eV": 49, "1.25 eV": 38, "1.5 eV": 27, "2 eV": 20, "3 eV": 7.3, "5 eV": 1.8}, "plasmonic_quality_−ε1/ε2_at_633_nm": 1.3, "colour_CIELAB": {"L*": 93, "a*": 0, "b*": 0, "C*": 0}, "sunlight_absorbed_by_an_opaque_piece_percent": 16, "daylight_through_a_10_nm_film_percent": 16, "width_of_hyperbolic_range_eV": 0.0, "absorption_of_a_small_sphere_in_water_um2_per_um3": {"400 to 700 nm": 6.3, "700 to 1350 nm": 1.9}, "mean_interband_ε2_from_800_to_2500_nm": 56}, "ground_state": {"method": "r²SCAN", "program": "dft", "energy_above_hull_meV_per_atom": 82, "magnetic_order": "none"}, "notes_on_the_results": {"notes": ["The free electrons' plasma energy is 7.33 eV (8.0 across c and 5.8 along c). The plasmon is given for light polarised across c, where the crystal conducts best. With the transitions between bands, the lowest plasmon lies at 10.32 eV, where that polarisation's ε₁ rises through zero and ε₂, with the free electrons' part, is 0.71.", "For light polarised across c, the ε₂ of the transitions between bands is already over 1 at 0.3 eV, the lowest energy that is looked at, so no onset is given. A clear window, in which it stays under 1 just above the plasmon, is looked for only where the plasmon lies under 5 eV.", "At 633 nm, by axis, ε is −35 + 15i across c and −14 + 35i along c. Depending on the polarisation, it reflects 88% across c and 70% along c, a contrast of 18 points.", "The absorption of a small sphere of it in water has no strong, clear peak between 0.5 and 5 eV, but rises to 252 μm² per μm³ by 5 eV. The sphere's plasmon needs ε₁ near −3.5 and a small ε₂."]}, "run_times": {"this_property": ["r²SCAN single point with independent-particle optics (12 atoms, 338 k-points, 167 bands, k·p interpolation between the k-points): 3.1 min on 4 vCPUs (AMD EPYC)."]}}